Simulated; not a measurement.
{"formula": "Ti2Co", "space_group": "Fd-3m", "property": "lattice thermal conductivity", "of": {"temperature_K": 300}, "method": {"name": "harmonic phonons by finite displacements in r²SCAN", "program": "Our DFT code for the forces and phonopy 4.13 for the interpolation, with our own scripts for the force constants and sums", "known_error": "In our tests of r²SCAN, 11 of 136 crystals with a measured structure had an imaginary mode, and in 7 crystals whose lowest mode was at 20i to 73i cm⁻¹, VASP's lay within 9 cm⁻¹ of it."}, "notes": ["The electrons are smeared by 0.15 eV, which weakens any anomaly that comes from the Fermi surface.", "The k-points can move a metal's low modes far: in our tests a denser mesh raised one by half in one metal, and made a large imaginary one real in another.", "The spectrum is that of this magnetic state, and weak moments that the real metal lacks could hide an instability.", "The remaining notes are on the crystal's structure and ground state.", "r²SCAN puts the magnetic metals Cr, Fe and Co too low in energy beside many of their compounds, so one that has been made can seem unstable, most of all where that element is among its competing phases."], "caution": "Some of these results are doubtful; see the notes after them.", "values": {"conductivity_W_per_m_K": null}, "structure": {"origin_choice": 2, "cell": {"a": 11.191}, "sites": [["Ti", "16c", 0, 0, 0], ["Ti", "48f", 0.438, 0.125, 0.125], ["Co", "32e", 0.215, 0.215, 0.215]], "relaxed_in": "r²SCAN", "starting_structure": "a calculated one from the Materials Project"}, "ground_state": {"method": "r²SCAN", "program": "our DFT code", "energy_above_hull_meV_per_atom": 65, "magnetic_order": "antiferromagnetic"}, "notes_on_the_results": {"notes": ["No conductivity was calculated, since the Boltzmann equation needs every phonon to be real.", "The imaginary modes weren't calculated again with more k-points, although too few can make one where the bands are steep.", "There are imaginary modes at 3 of the 3 wavevectors that were calculated. The lowest calculated mode is 58i cm⁻¹ at Γ. It has 72% of its kinetic energy on Co and 28% on Ti. So in r²SCAN the crystal would distort at 0 K, but that functional can invent such a mode in a magnetic metal. In our test it gave a stable ferromagnet (hcp Co) a mode of about 250i cm⁻¹ in two codes, where PBEsol has a real one at 266 cm⁻¹.", "The remaining notes are on the crystal's structure and ground state.", "Another structure of this formula, one built by analogy with a form of Ti₂Rh, in space group I4/mmm, lies 51 meV per atom below the crystal.", "DFT often gives a metal weak moments that the real one lacks, so this one's may not be real."]}, "run_times": {"this_property": ["Our DFT code, r²SCAN single point (24 atoms, 128 k-points, spin-polarised): 79 s on 4 vCPUs (AMD EPYC).", "Our DFT code, r²SCAN single point, 21 runs (spin-polarised): from 2.0 min (24 atoms, 128 k-points) to 17 min (48 atoms, 64 k-points) on 16 vCPUs, summing to 2.3 h.", "phonopy, phonon spectrum and thermal properties from given force constants (24 atoms): 2 s on 4 vCPUs (AMD EPYC).", "phonopy, phonon density of states from given force constants (24 atoms): 2 s on 4 vCPUs (AMD EPYC).", "Together these used 37 vCPU-hours."]}}